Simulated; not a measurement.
{"material": "amorphous SiO₂/largely crystalline HfO₂ with an oxide layer of 50% Ge and 50% Lu, at 10.9×10¹⁴ cations/cm²", "family": "thinner and thicker dipole layers between amorphous silica and largely crystalline hafnia", "design": {"dopant": "Ge", "codopant": "Lu", "share": 50, "cations": 12}, "added_cations_1e14_per_cm2": {"Ge": 5.44, "Lu": 5.44}, "method": "Learned potentials made this structure. NEP89 quenched the two films, and PET-MAD relaxed them, and then, with every mass set to 25 u, melted the middle of the stack at 5000 K, held it at 3200 K for 4.5 ps, cooled it to 1400 K in 9 ps and then to 100 K, and relaxed it. r²SCAN at 500 eV (PAW, Γ point, dipole correction) then relaxed it for up to 12 steps, towards 0.12 eV/Å. Atoms tagged 0 stayed where the potentials put them, and those tagged 2 moved as one body. The undoped stacks' and crystalline oxides' values were calculated beforehand in the DFT code, with the same PAW files. A threshold shift is the vacuum step of a blank, which is the same stack with a layer of HfO₂, less this stack's. The blank's layer has as many cations as this one. What HSE06 adds to the blank is taken from a blank with eight. No cell was tested for whether bonds still join the silica to the hafnia.", "check_against_measurements": "At this dose the method failed its check. With La, Al and Y, mean shifts from the blank were 0.37 V off, where predicting no shift gives 0.29, though the three came out in the measured order. From the stack with no layer, which wasn't the check's zero, they were 0.20 V off. The measured values were interpolated or scaled from other doses, and the other elements and quantities are unchecked at this one. No measured shift was compared for Ge. No measured shift was compared for Lu.", "limits": "There is no silicon channel, gate metal or fixed charge, and the layer was put at the interface by hand. The potentials have no explicit long-range electrostatics. PET-MAD's energies favour large dipoles more than r²SCAN's do, so it probably exaggerates differences between layers. The slab's free faces can set its gap. The melt's height is fixed by an assumed volume for each oxide, which the added thickness mostly repeats.", "note": "This is one small glass. Its step scatters from glass to glass by 0.6 to 1.2 V, depending on the layer, so only the mean of many is a prediction. A state's shares are as the DFT code divides it among the atoms, and another division would give other shares.", "zero_of_the_shifts": "The blank only adds HfO₂ to HfO₂, which should shift nothing, yet its vacuum step lies 0.41 ± 0.05 V from that of the stack with no layer, for an unknown cause. So the zero of these shifts is unsure by about that much, and those from the blank were mostly more negative than the measured ones. This layer's mean shift is negative from the blank and positive from the stack with no layer, so the calculation doesn't show which way it moves a threshold.", "threshold_shift_of_all_cells_V": {"mean": -0.181, "standard_error": 0.082, "cells": 127, "mean_from_the_stack_with_no_layer": 0.219}, "r2SCAN": {"vacuum_step_hafnia_less_silica_eV": -2.747, "slab_gap_eV": 3.027, "highest_filled_state_shares": {"O": 0.93, "Si": 0.03, "Hf": 0.0, "Lu": 0.04, "Ge": 0.0}, "lowest_empty_state_shares": {"O": 0.4, "Si": 0.0, "Hf": 0.59, "Lu": 0.0, "Ge": 0.0}, "threshold_shift_V": 1.39, "largest_force_left_eV_per_angstrom": 0.852, "dopants": {"Ge": {"effective_coordination_number": 3.99, "oxygen_bond_angstrom": 1.765, "share_of_its_oxygens_on_Si": 0.32, "share_of_its_oxygens_on_Hf": 0.36}, "Lu": {"effective_coordination_number": 5.26, "oxygen_bond_angstrom": 2.193, "share_of_its_oxygens_on_Si": 0.55, "share_of_its_oxygens_on_Hf": 0.24}}, "Si_O_Si_bridges": 39, "oxygens_on_one_Si": 18, "O_O_bonds": 0}, "structure_from_the_learned_potentials": {"cell_angstrom": [10.5, 10.5, 30.0], "elements": "O Si O Si O O O Si Si Si Si O O O O O O O Si O O O O O O O O Si Si O O O Si Si Si Si O O O O O Si O Si Si O O Si O O O Si Si Si O O Si O O O O O O O O O O Si Si O O Si O O O O Hf O Hf O Hf O O O O O O O Hf O O O O Hf O Hf Hf Hf Hf Hf O O O O O O O O Hf Hf O O O O O O O O Hf Hf O O Hf O Hf O O Hf O Hf O Hf O O Hf O Hf O Hf Hf O Hf O O Lu O Ge O Ge Lu Ge Ge Lu Lu O O O O O O O O Ge O Ge O O O O O Lu O O O O Lu O", "tags": "111000110111011110001100110111010010110011110001111000000001000001000001122112111111121221121221221122221211112111222112122222222112112122121122111111111111111111111111111111111", "positions_angstrom": [[7.054, 9.929, 17.351], [3.163, 7.294, 17.256], [6.844, 2.379, 10.205], [8.991, 2.382, 6.263], [5.299, 9.043, 7.162], [9.316, 6.219, 5.177], [3.772, 5.789, 17.189], [5.86, 0.68, 13.298], [4.609, 7.704, 7.745], [6.263, 8.136, 13.438], [7.859, 1.638, 11.33], [0.133, 9.912, 12.147], [9.418, 9.768, 7.524], [2.096, 0.609, 14.991], [7.232, 5.361, 9.737], [5.328, 9.648, 13.548], [4.154, 4.922, 9.792], [3.86, 3.095, 8.05], [1.38, 1.75, 6.622], [6.755, 5.609, 5.169], [6.632, 7.724, 11.967], [4.311, 7.667, 9.382], [10.026, 8.776, 5.176], [5.055, 3.831, 5.91], [8.598, 2.506, 12.48], [8.693, 0.983, 10.044], [8.08, 2.36, 7.616], [2.966, 7.465, 10.422], [1.019, 4.566, 13.149], [0.336, 3.132, 13.521], [10.437, 7.407, 7.374], [3.755, 6.885, 11.688], [5.292, 5.45, 5.843], [2.692, 6.386, 6.194], [2.68, 1.025, 9.359], [8.342, 5.941, 8.802], [2.219, 8.718, 11.034], [9.847, 5.58, 9.419], [0.071, 2.704, 6.535], [8.96, 0.892, 5.558], [1.7, 4.127, 9.398], [0.82, 9.53, 10.777], [0.585, 5.075, 11.664], [0.796, 5.309, 10.053], [9.948, 10.167, 6.026], [8.339, 5.241, 7.362], [8.464, 3.611, 5.344], [7.565, 1.522, 8.933], [1.795, 6.585, 9.772], [9.469, 1.186, 14.773], [4.529, 0.882, 16.447], [4.161, 2.634, 6.528], [5.199, 0.071, 7.677], [8.218, 5.172, 5.743], [0.951, 0.298, 6.023], [2.693, 2.35, 5.856], [10.4, 7.28, 5.744], [2.547, 5.174, 7.287], [3.906, 0.121, 8.655], [10.349, 8.7, 9.756], [8.208, 7.57, 8.643], [5.4, 6.366, 7.21], [3.919, 6.022, 5.159], [6.625, 0.3, 8.384], [1.715, 1.569, 8.185], [3.315, 2.0, 10.421], [4.995, 1.237, 6.551], [9.597, 8.398, 8.374], [3.162, 4.442, 8.615], [3.12, 7.67, 7.088], [1.366, 6.71, 5.342], [9.322, 2.642, 13.972], [4.972, 3.669, 15.893], [1.868, 9.645, 24.836], [1.87, 6.147, 24.841], [2.355, 10.203, 17.704], [3.893, 4.262, 20.647], [1.867, 2.644, 24.837], [6.736, 9.704, 19.312], [2.907, 6.164, 21.008], [4.092, 0.855, 20.76], [6.65, 5.668, 17.339], [5.389, 2.708, 21.135], [8.09, 0.968, 19.148], [5.384, 9.587, 21.183], [4.274, 4.397, 22.827], [2.719, 7.033, 14.22], [9.523, 4.402, 22.826], [3.019, 7.895, 24.412], [2.902, 9.679, 20.483], [0.167, 9.569, 21.127], [9.527, 7.894, 22.827], [2.293, 2.402, 17.387], [3.016, 0.895, 24.409], [6.794, 0.897, 23.023], [1.415, 6.102, 19.625], [0.433, 9.645, 23.307], [5.684, 6.146, 23.311], [4.119, 7.887, 20.669], [9.28, 7.949, 20.788], [9.52, 0.901, 22.824], [1.548, 4.397, 23.022], [9.56, 9.649, 24.775], [9.558, 2.649, 24.777], [0.184, 8.364, 14.877], [9.561, 6.146, 24.783], [8.142, 9.627, 20.83], [0.132, 7.778, 19.137], [1.31, 9.59, 19.173], [9.238, 4.375, 20.744], [6.798, 4.398, 23.021], [2.888, 2.396, 20.458], [0.122, 2.767, 21.045], [5.2, 4.166, 18.957], [4.27, 0.896, 22.827], [7.121, 6.146, 24.84], [4.311, 9.648, 24.785], [0.469, 0.894, 19.358], [6.749, 2.559, 19.497], [8.265, 0.897, 24.408], [2.778, 7.606, 18.892], [4.311, 6.144, 24.78], [8.27, 7.896, 24.411], [1.553, 7.896, 23.021], [3.016, 4.394, 24.411], [7.117, 2.648, 24.838], [6.801, 7.895, 23.023], [5.68, 2.648, 23.311], [7.119, 9.645, 24.837], [9.418, 0.939, 20.726], [9.929, 9.592, 17.493], [5.681, 9.645, 23.312], [8.111, 2.617, 21.012], [5.151, 4.987, 12.548], [0.431, 2.647, 23.308], [5.412, 6.03, 21.003], [8.268, 4.397, 24.41], [1.545, 0.896, 23.02], [1.069, 2.849, 18.873], [0.433, 6.148, 23.311], [5.463, 0.875, 19.283], [6.748, 6.188, 19.421], [4.276, 7.902, 22.83], [4.307, 2.646, 24.779], [5.704, 9.36, 15.827], [4.832, 1.842, 13.041], [3.933, 6.11, 13.295], [5.203, 7.086, 14.146], [2.717, 0.949, 16.523], [8.723, 4.42, 16.952], [5.736, 2.098, 16.043], [1.164, 6.99, 14.994], [0.416, 10.241, 14.115], [5.74, 6.18, 10.82], [5.565, 7.918, 19.24], [7.246, 8.493, 14.664], [8.59, 3.612, 15.027], [0.472, 5.508, 14.374], [6.979, 2.454, 17.264], [4.125, 8.377, 16.688], [6.547, 1.071, 14.846], [9.4, 6.449, 16.848], [5.15, 4.791, 17.225], [0.166, 6.182, 21.219], [9.431, 7.937, 17.626], [7.817, 4.346, 19.195], [9.893, 2.666, 17.629], [2.439, 4.457, 19.209], [8.087, 7.852, 18.902], [8.141, 6.221, 20.898], [8.758, 0.923, 16.93], [1.449, 0.295, 10.08], [2.672, 4.508, 13.103], [7.029, 0.539, 12.19], [10.456, 4.699, 19.114], [4.035, 3.302, 11.777], [1.627, 7.035, 16.748]]}, "structure_after_r2SCAN": {"cell_angstrom": [10.5, 10.5, 30.0], "elements": "O Si O Si O O O Si Si Si Si O O O O O O O Si O O O O O O O O Si Si O O O Si Si Si Si O O O O O Si O Si Si O O Si O O O Si Si Si O O Si O O O O O O O O O O Si Si O O Si O O O O Hf O Hf O Hf O O O O O O O Hf O O O O Hf O Hf Hf Hf Hf Hf O O O O O O O O Hf Hf O O O O O O O O Hf Hf O O Hf O Hf O O Hf O Hf O Hf O O Hf O Hf O Hf Hf O Hf O O Lu O Ge O Ge Lu Ge Ge Lu Lu O O O O O O O O Ge O Ge O O O O O Lu O O O O Lu O", "tags": "111000110111011110001100110111010010110011110001111000000001000001000001122112111111121221121221221122221211112111222112122222222112112122121122111111111111111111111111111111111", "positions_angstrom": [[6.904, 9.743, 16.942], [3.238, 7.196, 16.94], [6.848, 2.371, 10.132], [8.991, 2.382, 6.263], [5.299, 9.043, 7.162], [9.316, 6.219, 5.177], [4.189, 5.964, 17.276], [6.144, 0.676, 13.183], [4.609, 7.704, 7.745], [6.468, 8.316, 13.103], [7.971, 1.668, 11.155], [0.03, 9.758, 12.127], [9.418, 9.768, 7.524], [1.951, 0.279, 14.752], [7.253, 5.294, 9.725], [5.362, 9.735, 13.188], [4.181, 4.892, 9.797], [3.86, 3.095, 8.05], [1.38, 1.75, 6.622], [6.755, 5.609, 5.169], [6.742, 7.839, 11.645], [4.318, 7.64, 9.389], [10.026, 8.776, 5.176], [5.055, 3.831, 5.91], [8.663, 2.596, 12.227], [8.764, 1.009, 9.885], [8.08, 2.36, 7.616], [2.958, 7.466, 10.448], [1.208, 4.185, 12.897], [0.492, 2.765, 13.171], [10.437, 7.407, 7.374], [3.744, 6.91, 11.749], [5.292, 5.45, 5.843], [2.692, 6.386, 6.194], [2.666, 1.006, 9.371], [8.342, 5.941, 8.802], [2.242, 8.753, 10.99], [9.854, 5.592, 9.411], [0.071, 2.704, 6.535], [8.96, 0.892, 5.558], [1.711, 4.106, 9.377], [0.811, 9.532, 10.773], [0.567, 4.997, 11.631], [0.795, 5.273, 10.042], [9.948, 10.167, 6.026], [8.339, 5.241, 7.362], [8.464, 3.611, 5.344], [7.564, 1.511, 8.858], [1.819, 6.544, 9.822], [9.464, 1.037, 14.386], [4.471, 0.894, 15.842], [4.161, 2.634, 6.528], [5.199, 0.071, 7.677], [8.218, 5.172, 5.743], [0.951, 0.298, 6.023], [2.693, 2.35, 5.856], [10.4, 7.28, 5.744], [2.547, 5.174, 7.287], [3.906, 0.121, 8.655], [10.388, 8.692, 9.724], [8.208, 7.57, 8.643], [5.4, 6.366, 7.21], [3.919, 6.022, 5.159], [6.625, 0.3, 8.384], [1.715, 1.569, 8.185], [3.412, 1.899, 10.461], [4.995, 1.237, 6.551], [9.597, 8.398, 8.374], [3.162, 4.442, 8.615], [3.12, 7.67, 7.088], [1.366, 6.71, 5.342], [9.47, 2.495, 13.661], [4.816, 3.768, 15.37], [1.887, 9.54, 24.297], [1.888, 6.042, 24.302], [2.579, 10.376, 17.59], [3.837, 4.134, 20.096], [1.886, 2.539, 24.298], [6.717, 9.635, 18.887], [2.92, 6.039, 20.378], [4.084, 0.776, 20.235], [6.719, 5.552, 16.86], [5.388, 2.585, 20.627], [8.024, 0.851, 18.614], [5.434, 9.506, 20.68], [4.292, 4.292, 22.288], [3.156, 6.209, 14.619], [9.542, 4.297, 22.287], [3.038, 7.79, 23.873], [2.928, 9.565, 20.256], [0.218, 9.442, 20.652], [9.546, 7.79, 22.288], [2.163, 2.387, 16.802], [3.035, 0.79, 23.87], [6.813, 0.792, 22.484], [1.41, 5.992, 18.951], [0.452, 9.54, 22.768], [5.703, 6.041, 22.772], [4.148, 7.75, 20.184], [9.338, 7.841, 20.217], [9.539, 0.796, 22.285], [1.567, 4.292, 22.483], [9.579, 9.544, 24.236], [9.577, 2.544, 24.238], [0.667, 7.813, 14.564], [9.58, 6.042, 24.244], [8.204, 9.523, 20.327], [0.134, 7.858, 18.503], [1.458, 9.518, 18.89], [9.226, 4.281, 20.204], [6.817, 4.293, 22.482], [2.864, 2.293, 20.008], [0.118, 2.688, 20.504], [5.148, 3.947, 18.466], [4.289, 0.791, 22.288], [7.14, 6.041, 24.301], [4.33, 9.542, 24.246], [0.393, 0.741, 18.851], [6.701, 2.457, 18.944], [8.284, 0.792, 23.87], [2.791, 7.688, 18.502], [4.33, 6.039, 24.241], [8.289, 7.791, 23.872], [1.572, 7.791, 22.482], [3.035, 4.289, 23.872], [7.136, 2.544, 24.299], [6.82, 7.79, 22.484], [5.699, 2.543, 22.772], [7.138, 9.54, 24.298], [9.366, 0.849, 20.182], [9.72, 9.491, 16.436], [5.7, 9.54, 22.773], [8.113, 2.509, 20.472], [5.39, 5.067, 12.473], [0.45, 2.542, 22.769], [5.438, 5.96, 20.501], [8.287, 4.292, 23.871], [1.564, 0.791, 22.481], [0.941, 2.702, 18.308], [0.452, 6.042, 22.772], [5.432, 0.774, 18.767], [6.762, 6.152, 18.908], [4.294, 7.797, 22.291], [4.326, 2.541, 24.24], [5.545, 9.285, 15.447], [5.3, 2.1, 13.33], [4.271, 6.155, 13.257], [5.404, 7.348, 13.963], [2.696, 0.874, 16.142], [8.722, 4.345, 16.556], [5.596, 2.162, 15.294], [1.406, 6.376, 14.915], [0.23, 9.78, 14.15], [5.758, 6.274, 10.635], [5.579, 7.87, 18.759], [7.448, 8.763, 14.275], [8.722, 3.475, 14.687], [0.736, 4.929, 14.313], [6.745, 2.524, 16.728], [3.771, 8.43, 16.128], [6.8, 0.851, 14.73], [9.474, 6.345, 16.348], [5.222, 4.659, 16.797], [0.206, 6.119, 20.617], [9.392, 7.896, 16.998], [7.754, 4.272, 18.747], [9.744, 2.497, 17.217], [2.35, 4.288, 18.691], [8.123, 7.759, 18.361], [8.159, 6.161, 20.382], [8.445, 0.837, 16.315], [1.417, 0.355, 10.152], [2.803, 4.15, 12.731], [7.173, 0.532, 11.986], [10.378, 4.622, 18.523], [4.343, 3.306, 11.563], [1.75, 6.432, 16.718]]}, "run_times": ["melt and quench of 2 cells with the learned potential PET-MAD, 64 runs (177 atoms): 4,263 to 6,006 s each on 4 vCPUs (AMD EPYC).", "r²SCAN relaxation, 127 runs (177 atoms): 154 to 1,325 s each on 16 vCPUs (AMD EPYC, Intel Xeon).", "HSE06 single point, 4 runs (177 atoms): 616 to 988 s each on 16 vCPUs (AMD EPYC, Intel Xeon).", "r²SCAN relaxation (177 atoms): 655 s on 16 vCPUs (Intel Xeon)."]}